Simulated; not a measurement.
{"formula": "Ba2Ag3InSb4", "space_group": "P-4m2", "property": "plasma frequency and Fermi velocity", "method": {"name": "r²SCAN+rVV10", "program": "The DFT code and BoltzTraP2 26.3.1", "known_error": "In our tests on 28 metals, its plasma frequencies missed the measured ones by 13% in the median and were mostly too high, most of all in the magnets Fe and FeSn, at 1.7 and 2.6 times the measured."}, "notes": ["BoltzTraP2 interpolated the bands from 1260 irreducible k-points. The sums over the Fermi surface are at 300 K, without spin–orbit coupling. The plasma frequency is Drude's, unscreened. All electrons are taken to have one mean free path λ, which isn't calculated. Correlations that make electrons heavier are left out."], "structure": {"cell": {"a": 4.99, "c": 11.286}, "sites": [["Ba", "2g", 0, 0.5, 0.2589], ["Ag", "1a", 0, 0, 0], ["Ag", "2g", 0, 0.5, 0.6218], ["In", "1b", 0.5, 0.5, 0], ["Sb", "1c", 0.5, 0.5, 0.5], ["Sb", "1d", 0, 0, 0.5], ["Sb", "2g", 0, 0.5, 0.8645]], "relaxed_in": "r²SCAN+rVV10", "starting_structure": "a calculated one from the Alexandria database"}, "values": {"plasma_frequency_eV": 4.55, "rms_fermi_velocity_1e5_m_per_s": 10.6, "resistivity_times_mean_free_path_1e-16_ohm_m2": 25.7, "lowest_plasma_frequency_eV": 0.45, "highest_plasma_frequency_eV": 5.57, "resistivity_times_mean_free_path_along_best_axis_1e-16_ohm_m2": 17.2, "resistivity_times_mean_free_path_along_worst_axis_1e-16_ohm_m2": null}, "ground_state": {"method": "r²SCAN+rVV10", "program": "dft", "energy_above_hull_meV_per_atom": 44, "magnetic_order": "none"}, "notes_on_the_results": {"notes": ["The plasma frequency is 5.57 eV in the ab plane and 0.45 along c, with a root mean square of 4.55. On their own k-mesh, these sums have 0.20 states per eV and atom at the Fermi level.", "The resistivity times λ is 17.2 × 10⁻¹⁶ Ω m² in the ab plane and 2000 along c, with a harmonic mean of 25.7. A product of over 999 isn't given as a value, since it is only rough, and the k-mesh's noise can make it far too low."]}, "run_times": {"this_property": ["r²SCAN+rVV10 single point with band energies, 9 runs (10 atoms, 192 k-points): from 11 s (bands at 40 k-points) to 71 s (bands at 1,260 k-points) on 16 vCPUs (AMD EPYC), summing to 5.5 min.", "BoltzTraP2, band interpolation and Boltzmann transport, 5 runs (10 atoms, 4 bands): from 10 s (196 irreducible k-points) to 24 s (1,260 irreducible k-points) on 4 vCPUs (AMD EPYC), summing to 66 s.", "Together these used 92 vCPU-minutes."]}}